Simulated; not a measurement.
{"molecule": "SnH2I", "what": "The cross section and rate for the ionisation of dihydridoiodotin by electrons, with its polarisability, in the gas", "formula": "H2ISn", "about": "Each species is calculated as one molecule in vacuum, in its lowest form found. Molecules are chosen to fill series, and some have never been made.", "series": ["The ions of MH2I, in the gas", "The ions of SnIX2, in the gas", "The ions of SnH2X, in the gas", "The ions of SnHₙI, in the gas", "The ions of SnH₃₋ₙIₙ, in the gas", "The ions of SnH2Iₙ, in the gas"], "method": {"structure": "The lowest form found of the neutral, a doublet, from starts that the learned potential OrbMol-v2 proposed. It was relaxed in ωB97X-D3(BJ), in PySCF.", "cross_section": "The binary-encounter-Bethe (BEB) model of Kim and Rudd (Phys. Rev. A 50, 3954), a formula with no fitted constant, on the binding and kinetic energies of Hartree–Fock orbitals from PySCF 2.15.1. Those are in def2-TZVP. The level with the largest share (90%) of the orbital that ωB97X-D3(BJ)'s ion lacks is moved to ωB97M-V's vertical ionisation energy, as is any that lies above that, and the others keep Hartree–Fock's energies, which are often too deep. The rates depend strongly on those levels, so they're rougher than the peak. It's the total over all the ions that a collision gives, but leaves out excitation followed by autoionisation. Orbitals of like energies are listed together. Atoms beyond Ne have that basis uncontracted, and SBKJC core potentials, after Huo and Kim (Chem. Phys. Lett. 319, 576). Ionisation from those cores is left out.", "on_G₀W₀'s_levels": "The same sum, on ωB97X-D3(BJ)'s orbitals in that basis, with their binding energies from PySCF's G₀W₀ (density-fitted, by analytic continuation), and with no level moved. Each estimates a band of the photoelectron spectrum, without spin–orbit coupling, though beyond about 20 eV a real band often breaks up into satellites. Levels that DFT puts deeper than 40 eV only keep DFT's energies, and are marked so. A level's make-up is Löwdin's, in the free atoms' orbitals. Each spin has levels of its own, which only roughly stand for the ion's multiplets.", "dipole_and_polarisability": "ωB97M-V without its VV10 term, in PySCF, with all electrons in x2c-TZVPPall and diffuse functions. The polarisability is the electronic part alone, from the dipole in small static fields."}, "checks_against_measurements": ["On 13 measured peak cross sections of main-group molecules (etchants, CO2 and halides of Si, Ga, Ge and Sn), BEB on Hartree–Fock's levels is off by a mean of 1.54 Å² (20.6%), and it misses the limits that were set beforehand (20% in values, 50% in their differences, and 85% of those with the right sign). Its mean signed error is -9.8%, and its largest is 3.71 Å². Its differences between related molecules are 38% off, and 10 of the 11 that are clearly not zero have the right sign. On those 13, BEB on G₀W₀'s levels is off by 22.7%, and misses the limits too. On 7 more (alcohols, oxides of nitrogen and C2H2), which are too few to judge, the two are off by 12.5% and 20.6%, or 16.1% and 19.5% with a rough value for SiMe4.", "The rates, and the cross sections away from the peak, aren't checked.", "On 240 measured photoelectron bands up to 20 eV, of 50 small closed-shell molecules with no metal (matched in order), G₀W₀ is off by a mean of 0.24 eV (1.6%) and at most 1.0 eV, which passes the limit of 3% that was set beforehand. On 58 measured first bands of closed shells, many with heavy atoms, G₀W₀ is off by a mean of 0.15 eV (1.3%) and at most 0.5 eV, which passes the limit of 3% that was set beforehand. Radicals' aren't checked.", "On 16 measured polarisabilities (of hydrides, halides, three metallocenes and OsO4), ωB97M-V is off by a mean of 0.31 Å³ (3.6%), which passes the limit of 6% that was set beforehand, as do its trends. It had no case like this one, so this counts as unchecked."], "vertical_ionisation_energy_eV": {"ωB97M-V": 8.32, "PBE0-D3(BJ)": 8.26, "r²SCAN-D4": 8.3, "B2GP-PLYP-D3(BJ)": 8.23, "CCSD(T)": 8.21}, "Hartree–Fock_orbitals_[binding_eV,kinetic_eV,electrons]": [[8.8, 11.9, 1, "moved to the ionisation energy"], [10.1, 12.9, 3], [10.7, 11.7, 1], [11.5, 12.7, 1], [12.0, 12.3, 1], [12.5, 11.6, 1], [13.1, 12.0, 1], [17.1, 9.0, 1], [18.3, 8.7, 1], [24.2, 9.6, 2]], "BEB_cross_section_Å²": {"10 eV": 0.293, "12 eV": 1.33, "15 eV": 3.43, "20 eV": 6.16, "30 eV": 9.12, "50 eV": 10.5, "70 eV": 10.2, "100 eV": 9.18, "200 eV": 6.53, "500 eV": 3.53, "1000 eV": 2.06}, "its_peak": {"eV": 52, "Å²": 10.5}, "BEB_rate_coefficient_for_Maxwellian_electrons_m³_per_s": {"kT = 2 eV": {"value": 6.7e-16, "with_the_methods'_highest_and_lowest_ionisation_energies": [6.7e-16, 6.9e-16]}, "kT = 3 eV": {"value": 4.4e-15, "with_the_methods'_highest_and_lowest_ionisation_energies": [4.4e-15, 4.5e-15]}, "kT = 5 eV": {"value": 2.4e-14, "with_the_methods'_highest_and_lowest_ionisation_energies": [2.4e-14, 2.4e-14]}, "kT = 10 eV": {"value": 9.8e-14, "with_the_methods'_highest_and_lowest_ionisation_energies": [9.8e-14, 9.9e-14]}}, "on_G₀W₀'s_levels": {"G₀W₀_levels_[binding_eV,kinetic_eV,electrons,make-up]": [[8.5, 11.9, 1, "48% Sn 5p, 26% I 5p"], [9.9, 13.0, 3, "92% I 5p"], [10.3, 11.9, 1, "82% I 5p"], [11.2, 12.7, 1, "62% I 5p, 20% Sn 5p"], [11.6, 12.6, 1, "58% I 5p, 22% Sn 5p"], [12.1, 11.7, 1, "53% H 1s, 37% Sn 5p"], [12.5, 12.0, 1, "56% H 1s, 35% Sn 5p"], [16.1, 8.9, 1, "49% Sn 5s, 33% H 1s"], [16.8, 8.8, 1, "53% Sn 5s, 30% H 1s"], [21.1, 9.7, 2, "84% I 5s"]], "BEB_cross_section_Å²": {"10 eV": 0.288, "12 eV": 1.5, "15 eV": 3.76, "20 eV": 6.66, "30 eV": 9.81, "50 eV": 11.2, "70 eV": 10.8, "100 eV": 9.69, "200 eV": 6.87, "500 eV": 3.69, "1000 eV": 2.16}, "its_peak": {"eV": 50, "Å²": 11.2}, "BEB_rate_coefficient_for_Maxwellian_electrons_m³_per_s": {"kT = 2 eV": 7.2e-16, "kT = 3 eV": 4.8e-15, "kT = 5 eV": 2.6e-14, "kT = 10 eV": 1.1e-13}, "agreement": "Its first level, at 8.50 eV, is 1% above ωB97M-V's vertical ionisation energy without its spin–orbit shift. Its peak is 6% above that on Hartree–Fock's levels, and its rate at kT = 3 eV is 9% above theirs."}, "in_ωB97M-V": {"dipole_moment_D": 1.81, "mean_polarisability_Å³": 12.1}, "atoms_in_ωB97X-D3(BJ)_Å": "Sn 0.000 0.000 0.000; H 1.270 -0.932 -0.679; H 0.494 1.631 0.189; I -0.447 -0.939 2.433", "run_times": ["ωB97X-D3(BJ) relaxations of a neutral species, with its vibrations, and its single points in four functionals and with spin–orbit coupling, and its ions at that structure, its Hartree–Fock orbitals and its dipole in small fields, in PySCF (4 atoms): 237 s on 4 vCPUs (AMD EPYC).", "ωB97X-D3(BJ) single points of a neutral and its cation, with the neutral's Hartree–Fock orbitals and G0W0 levels, in PySCF (4 atoms): 42 s on 4 vCPUs (Intel Xeon)."]}